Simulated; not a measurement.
{"formula": "Ra2NiSb2", "space_group": "C2/m", "property": "Mössbauer parameters", "of": {"nucleus": "121Sb"}, "method": {"name": "r²SCAN+rVV10", "program": "dft", "known_error": "In our tests its isomer shifts missed 16 measured ones by 0.5 mm/s on average, and its quadrupole couplings missed 83 measured ones of various elements, three of them Sb's, by 10% in the median."}, "notes": ["The parameters are for atoms at rest. Velocities are for the γ ray of 37.13 keV. The coupling is eQVzz, for the ground level's tabulated quadrupole moment Q of −543 mb (Stone, IAEA, INDC(NDS)-0833, 2021). A site's number counts its element's sites in the structure's order.", "The isomer shift is against InSb, from the density at the nucleus by a straight line that is fitted to the measured shifts of 16 sites. In our tests that line put InSb itself at +0.47 mm/s, and not at zero. How well it ranks similar crystals hasn't been tested.", "Spin–orbit coupling is left out, which can move the gradients at and beside Sb. In our tests it moved some heavy elements' by next to nothing, and Bi's in Bi₂Se₃ by over half.", "The remaining notes are on the crystal's structure and ground state.", "Nearly all the compounds of Ra from which the hull is built are copies of like elements' compounds, so a missing competing phase is likelier than usual."], "structure": {"cell": {"a": 12.963, "b": 4.474, "c": 12.41, "beta": 107.49}, "sites": [["Ra", "4i", 0.0875, 0, 0.4004], ["Ra", "4i", 0.3105, 0, 0.8687], ["Ni", "4i", 0.4285, 0, 0.1831], ["Sb", "4i", 0.0439, 0, 0.8982], ["Sb", "4i", 0.352, 0, 0.3449]], "relaxed_in": "r²SCAN+rVV10", "starting_structure": "a guess, made by putting other elements into a known structure and scaling its cell"}, "values": {"sites": {"Sb1": {"isomer_shift_mm_per_s": 0.72, "quadrupole_coupling_mm_per_s": -13.89, "Vzz_1e21_V_per_m2": 31.7, "asymmetry": 0.24, "Vzz_axis": "at 63° to its shortest bond (to Ni)"}, "Sb2": {"isomer_shift_mm_per_s": 0.82, "quadrupole_coupling_mm_per_s": -5.57, "Vzz_1e21_V_per_m2": 12.7, "asymmetry": 0.44, "Vzz_axis": "along b"}}, "mean_isomer_shift_mm_per_s": 0.77}, "ground_state": {"method": "r²SCAN+rVV10", "program": "dft", "energy_above_hull_meV_per_atom": 110, "magnetic_order": "none"}, "notes_on_the_results": {"notes": ["By Löwdin's projections, Sb1's valence shell holds 1.52 s and 3.66 p electrons, of which the p orbital along the axis of Vzz holds 1.00 electrons, and the two across it 1.33 each on average; Sb2's valence shell holds 1.51 s and 3.80 p electrons, of which the p orbital along the axis of Vzz holds 1.19 electrons, and the two across it 1.30 each on average. These counts move charge from anions to cations, so they compare only between sites with like neighbours, and to about 0.03 electron. In our tests such counts followed large changes of a gradient, but not always those of about 10%. In a few test crystals an s electron was worth about −19 mm/s of shift, and a p electron +1."]}, "run_times": {"this_property": ["r²SCAN+rVV10 single point with electric field gradients, 2 runs (10 atoms): 69 s (625 k-points) and 2.5 min (1,152 k-points) on 16 vCPUs (Intel Xeon).", "r²SCAN+rVV10 single point (10 atoms, 288 k-points): 65 s on 16 vCPUs (Intel Xeon).", "Together these used 76 vCPU-minutes."]}}